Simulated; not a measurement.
{"formula": "Ti4MnIr", "space_group": "P4/mmm", "property": "magnetic ordering temperature, exchange couplings and magnons", "method": {"name": "r²SCAN linear response, with a classical Monte Carlo", "program": "The DFT code and UppASD 6.0.2"}, "notes": ["The spins are turned slightly, with all the electrons free to relax, and the energy is mapped on E = −Σ J e·e over pairs of unit vectors, so a positive J favours parallel spins.", "The Curie–Weiss temperature is much rougher than an ordering temperature, and can have the wrong sign where couplings compete.", "A coupling's neighbours are the number of such pairs that an atom of its first site has, on average.", "An element's sites are numbered as they come in the structure.", "The values leave out spin–orbit coupling.", "The remaining notes are on the crystal's structure and ground state.", "r²SCAN can give a metal moments that are too large, or that the real one lacks, and can choose the wrong order."], "caution": "Some of these results are doubtful; see the notes after them.", "values": {"neel_temperature_K": 378, "mean_field_temperature_K": 559, "curie_weiss_temperature_K": 485, "model_keeps_the_order": true, "magnon_bandwidth_meV": 412, "fastest_magnon_speed_km_per_s": 26, "mean_spins_with_what_they_induce_μB": {"Mn": 1.2}, "chief_couplings": [{"pair": "Mn–Mn", "distance_Å": 3.06, "neighbours": 4, "spins": "parallel", "J_meV": 30.3}, {"pair": "Mn–Mn", "distance_Å": 4.33, "neighbours": 4, "spins": "parallel", "J_meV": 5.8}, {"pair": "Mn–Mn", "distance_Å": 6.12, "neighbours": 4, "spins": "parallel", "J_meV": -5.5}, {"pair": "Mn–Mn", "distance_Å": 9.62, "neighbours": 2, "spins": "opposed", "J_meV": -1.1}, {"pair": "Mn–Mn", "distance_Å": 9.68, "neighbours": 8, "spins": "parallel", "J_meV": 1.1}]}, "structure": {"cell": {"a": 3.062, "c": 9.619}, "sites": [["Ti", "2g", 0, 0, 0.3361], ["Ti", "2h", 0.5, 0.5, 0.1514], ["Mn", "1a", 0, 0, 0], ["Ir", "1d", 0.5, 0.5, 0.5]], "relaxed_in": "r²SCAN", "starting_structure": "a calculated one from the Alexandria database"}, "ground_state": {"method": "r²SCAN", "program": "dft", "energy_above_hull_meV_per_atom": 69, "magnetic_order": "antiferromagnetic"}, "notes_on_the_results": {"notes": ["In this calculation it is a metal. The moments on Ti1 (0.19 μB) and Ti2 (0.41 μB) count as induced, and not as spins. Induced moments are by Hirshfeld's partitioning.", "All of one atom's couplings add up to: Mn +145 meV. In such a sum each counts as positive where it favours this order. The model fades them out between 12 and 24 Å, and each sum is of the faded ones, though the chief couplings are given whole. In the model, parallel spins lie 9.6 meV per spin above this order, with the structure held.", "In the model this order is stable against every small turn, so no spiral, canting or other order lies lower.", "Moments this small change their size as they turn, which the model leaves out, so the temperatures may be wrong by a factor of two or more.", "The magnons are from linear spin-wave theory without anisotropy. The higher magnons would be broadened by the electrons' spin flips. The model holds these small moments at a fixed size, so its magnons may be far off.", "The response is on a k-mesh of 768 points, with a smearing of 0.1 eV.", "A metal's distant couplings converge slowly. In our test on 142 metals of up to 16 atoms, by the force theorem, a k-mesh 1.5 times as fine, with the couplings faded out by 36 Å, changed the mean-field temperature by a median 1%. It changed those stiffnesses and magnon speeds that we would give as values by a median 3%, and one in ten by over 14%, and it reversed the order's stability against small turns in 9 of the metals."]}, "run_times": {"this_property": ["r²SCAN single point (12 atoms, 98 k-points, spin-polarised, light settings): 20 s on 4 vCPUs (Intel Xeon).", "r²SCAN single point with exchange couplings (12 atoms, 768 k-points, spin-polarised): 4.2 min on 16 vCPUs (Intel Xeon).", "UppASD, classical Heisenberg Monte Carlo temperature scan with the model's ground state and spin waves (2 spins and 652 couplings per cell, supercells of some thousands of spins): 7.2 min on 2 vCPUs (AMD EPYC).", "Together these used 83 vCPU-minutes."]}}